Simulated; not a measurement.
{"formula": "ScHf4N5", "space_group": "I4/m", "property": "dilute substitutional solute", "of": {"solute": "V"}, "method": {"name": "r²SCAN supercell, relaxed in a fixed cell and corrected for its strain", "program": "dft", "known_error": "In pure non-magnetic metals, plain r²SCAN missed 22 measured heats of solution by 0.13 eV on average and up to 0.5, 32 changes of volume by 0.6 Å³ and up to 3.8, with transition metals' the worst, and 18 bindings with a vacancy by 0.07 eV and up to 0.2, and all three heats at saturation were 0.3 to 0.7 eV too high; no compound was checked."}, "notes": ["One atom of V took the place of one of Hf or Sc or N in a supercell of 80 atoms that repeats every 10.1 Å, and the atoms were relaxed in the fixed cell. Each of four unlike sites was calculated.", "An element's sites are numbered in the order in which the structure lists them.", "The values leave out spin–orbit coupling."], "values": {"replaces": "Hf", "heat_of_solution_from_its_element_eV": -0.92, "chemical_potential_of_the_replaced_atom_for_that_heat_from_its_element_eV": -2.08, "heat_of_solution_at_saturation_eV": 0.03, "change_of_volume_Å3_per_solute_atom": -3.2, "solute_moment_μB": 1.8}, "structure": {"cell": {"a": 7.139, "c": 4.519}, "sites": [["Sc", "2a", 0, 0, 0], ["Hf", "8h", 0.201, 0.3974, 0], ["N", "2b", 0, 0, 0.5], ["N", "8h", 0.0987, 0.6992, 0]], "relaxed_in": "r²SCAN", "starting_structure": "a calculated one from the Alexandria database"}, "ground_state": {"method": "r²SCAN", "program": "dft", "energy_above_hull_meV_per_atom": 10, "magnetic_order": "none"}, "notes_on_the_results": {"notes": ["Its heat of solution on Hf is −0.92 eV, counted from bcc V (space group Im-3m), so dissolving it gives off heat. That is for the growth of the host that favours the solute most, with a chemical potential, counted from the element at 0 K, of −2.08 eV for Hf, in equilibrium with solid HfN from OQMD and solid Hf₁₁N₁₂ from OQMD. The heat would be −0.81 eV on Sc, 6.84 eV on N2 and 7.71 eV on N1, in the growth that favours each. So those differences needn't be site preferences. The V prefers the site of Hf to that of Sc by 0.11 eV where the host is grown poorest in Hf or Sc or N. At saturation the heat on Hf is 0.03 eV, with chemical potentials, counted from the elements at 0 K, of −0.57 eV for V and −1.70 eV for Hf, in equilibrium with solid HfN from OQMD and solid VN from the Materials Project. That heat depends on how stable solid HfN really is, for which only a predicted structure was used. The higher the heat at saturation, the less dissolves.", "With the V on Hf, relaxing moves the nearest atoms: 6 N by under 0.01 Å on average. The V stays on the site, and as nearest neighbours has 6 N at 2.25 Å. By the cell's stress and the host's bulk modulus, each atom of V would shrink the crystal by 3.2 Å³, or 28% of a mean atom's volume. The V has a moment of 1.83 μB. A real solute's may fluctuate or be screened, which this calculation can't show, and its size and heat depend on it. The cell has a net moment of 2.16 μB, along the solute's.", "On Sc the V would change the volume by −2.7 Å³, has a moment of 1.82 μB, and has 6 N at 2.24 Å. On N2 it would change the volume by +12.1 Å³, ends 0.89 Å off the site, has next to no moment, and has 1 Sc at 2.00 Å, 2 Hf at 2.32 Å and 1 N at 2.36 Å. On N1 it would change the volume by +14.1 Å³, has a moment of 1.85 μB, and has 2 Sc at 2.38 Å and 4 Hf at 2.39 Å.", "No site between the atoms was calculated. Each cell was relaxed again after the V had been pushed 0.3 Å off its place, so that no symmetry could hold it. That lowered the cell's energy by 0.25 eV for the lone V on N2, and the results above are for that form. A lower form may still have been missed. Zero-point motion and the entropy of vibrations are left out."]}, "run_times": {"this_property": ["Choice of a supercell: 2 s on 16 vCPUs (AMD EPYC).", "r²SCAN single point, 13 runs: from 27 s (10 atoms, 1,152 k-points) to 9.4 min (80 atoms, 144 k-points) on 16 vCPUs, summing to 40 min.", "r²SCAN relaxation in a fixed cell, 20 runs (80 atoms, 16 k-points): from 21 s (4 steps) to 7.7 min (spin-polarised, 7 steps) on 16 vCPUs, summing to 53 min.", "Together these used 25 vCPU-hours.", "Its runs, timed or not, include those on the perfect crystal, but not any shared ones behind its elements' energies and its competing phases."]}}